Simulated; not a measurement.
{"formula": "C4H10Hg2O6P2", "space_group": "P2_1/c", "property": "electronic permittivity and Born charges", "method": {"name": "HSE06 perturbation theory, with the ions held, on the structure from r²SCAN+rVV10", "program": "dft", "known_error": "In our tests of HSE06 on 19 crystals without moments, the electronic permittivity was typically 2% from the measured one, and at worst 35% too low, but no tested crystal was molecular or hydrogen-bonded."}, "notes": ["The indices and the reflectance, at normal incidence, hold well below the gap and above the vibrations, and the polarisability is by Clausius and Mossotti's relation. A single permittivity is a mean over directions, and the single index and the reflectance follow from the mean electronic permittivity. The principal indices are listed lowest first, and the birefringence is their spread.", "Tensors have x along a and y in the plane of a and b, and a Born tensor is that of the atom at its site's listed position, with a row for each direction of the field. An element's sites are numbered in the structure's order.", "The structure's stability wasn't tested in HSE06.", "The values leave out spin–orbit coupling.", "The remaining notes are on the crystal's structure and ground state.", "The gap in r²SCAN+rVV10 is typically 20 to 30% too narrow, by our tests."], "values": {"electronic_permittivity": 3.03, "refractive_index": 1.74, "principal_refractive_indices": [1.66, 1.735, 1.819], "birefringence": 0.159, "reflectance_below_the_gap": 0.073, "electronic_polarisability_Å3_per_formula_unit": 23.7, "electronic_permittivity_tensor": [[2.86, 0, 0.12], [0, 3.31, 0], [0.12, 0, 2.91]], "born_charges_e": [{"site": "Hg", "mean": 1.64, "tensor": [[1.29, 0.36, 0.12], [0.29, 2.16, 0.2], [0.12, 0.3, 1.48]]}, {"site": "H1", "mean": 0.87, "tensor": [[0.36, -0.08, 0.08], [-0.27, 1.3, -0.65], [0.21, -0.79, 0.95]]}, {"site": "H2", "mean": -0.01, "tensor": [[-0.01, 0.13, 0.04], [0.07, -0.01, -0.05], [0.03, -0.06, -0.01]]}, {"site": "H3", "mean": -0.01, "tensor": [[0.04, 0.12, 0], [0.07, -0.11, -0.06], [0, -0.05, 0.02]]}, {"site": "H4", "mean": 0.0, "tensor": [[-0.01, -0.08, -0.03], [-0.17, -0.04, -0.02], [0.02, 0.07, 0.04]]}, {"site": "H5", "mean": 0.01, "tensor": [[0.02, -0.09, -0.02], [-0.12, -0.01, 0.04], [0.05, 0.09, 0.03]]}, {"site": "C1", "mean": -0.39, "tensor": [[-0.52, 0.01, -0.17], [0.01, -0.28, 0.06], [-0.2, 0, -0.36]]}, {"site": "C2", "mean": 0.11, "tensor": [[0.02, 0.02, 0.08], [-0.01, 0.15, -0.02], [-0.1, 0, 0.16]]}, {"site": "P", "mean": 3.4, "tensor": [[3.07, 0.3, -0.29], [0.15, 4.0, -0.66], [-0.08, 0.3, 3.12]]}, {"site": "O1", "mean": -1.93, "tensor": [[-1.61, 0.45, 0.12], [0.54, -2.55, -0.07], [0.18, -0.5, -1.63]]}, {"site": "O2", "mean": -2.03, "tensor": [[-1.62, 1.22, 0.13], [1.16, -3.24, 0.2], [-0.11, 0.45, -1.23]]}, {"site": "O3", "mean": -1.65, "tensor": [[-1.03, -0.05, -0.06], [0.11, -1.37, 0.67], [-0.13, 0.39, -2.56]]}]}, "structure": {"cell": {"a": 9.354, "b": 7.751, "c": 6.833, "beta": 96.17}, "sites": [["Hg", "4e", 0.0552, 0.1429, 0.0522], ["H", "4e", 0.2108, 0.6501, 0.8139], ["H", "4e", 0.3566, 0.5902, 0.5199], ["H", "4e", 0.3764, 0.1304, 0.9755], ["H", "4e", 0.4664, 0.6532, 0.1996], ["H", "4e", 0.473, 0.0695, 0.6568], ["C", "4e", 0.4148, 0.5304, 0.2292], ["C", "4e", 0.4231, 0.0036, 0.9504], ["P", "4e", 0.2324, 0.5352, 0.115], ["O", "4e", 0.1565, 0.6936, 0.1822], ["O", "4e", 0.1653, 0.1349, 0.6691], ["O", "4e", 0.2404, 0.5394, 0.8857]], "relaxed_in": "r²SCAN+rVV10", "starting_structure": "a measured one from the Crystallography Open Database"}, "ground_state": {"method": "r²SCAN+rVV10", "program": "dft", "energy_above_hull_meV_per_atom": 65, "magnetic_order": "none"}, "run_times": {"this_property": ["HSE06 single point (48 atoms, 6 k-points): 43 s on 16 vCPUs (Intel Xeon).", "HSE06 DFPT permittivity and Born charges with their ground state (48 atoms, 6 k-points, further k-points of its own for the field's response): 2.2 min on 16 vCPUs (Intel Xeon).", "Together these used 46 vCPU-minutes."]}}